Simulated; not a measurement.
{"series": "Sc(MeCp)2* → Sc(MeCp)* + (MeCp)* (MeCp is methylcyclopentadienyl, C6H7), on the clean faces of conductors", "what_changes": "the face", "about": "These values are gathered from the members' own records, and the series may have further members that aren't given here. A pair of members is compared in the methods that have both. The methods disagree on it if two put it in opposite orders, each by more than any stated margin, and it's otherwise too close to tell if one is within that margin. Signs are counted likewise. A percentage is null where the mean size is within the margin. Agreement between methods doesn't show that they're right.", "quantities": [{"quantity": "the reaction's energy, in eV", "methods_and_checks": ["Plane-wave PAW DFT. rev-vdW-DF2 made the structures and vibrations, from starts that learned potentials proposed, and r²SCAN+rVV10, optB88-vdW and RPBE are single points on those structures. optB88-vdW is close kin to rev-vdW-DF2, so their agreement shows little, and RPBE has no dispersion, so it binds large fragments too weakly. A star marks what is adsorbed. Each fragment is alone in its cell on a clean face, where a film that grows is crowded and rough. Energies are electronic, with no zero-point energy unless they say so. Against 9 binding energies of H, O and small molecules on Ru, Rh and Ir, derived from measurements, the mean absolute error was 0.33 eV (29% of the mean size) in rev-vdW-DF2, 0.49 (43%) in r²SCAN+rVV10, 0.33 (29%) in optB88-vdW and 0.29 (25%) in RPBE. In rev-vdW-DF2, all of them were too strong. RPBE's error is mostly that of NH₃ and two alkanes, which it binds too weakly or not at all. In rev-vdW-DF2, 7 differences between them of over 0.2 eV (0.61 on average) were 25% off, and 100% had the right sign. So rev-vdW-DF2 missed our pass mark (0.2 eV and 25%, with differences under 50% off and 85% right in sign). Trends between faces are barely tested. No measured case had a halogen, a precursor or a large ligand, or was on Mo or a compound. In all 26 whole reactions that were checked against tabulated enthalpies (of metal halides, carbonyls and RuO₄), all four methods put the way from the gaseous precursor to the film too far uphill, by a mean 1.6 to 1.9 eV a molecule (47% to 57% of the mean size). Their spread doesn't show this error, and how it's shared among the steps is unknown."], "members": [{"member": "Al₃Sc(111)", "rev-vdW-DF2": -0.1, "r²SCAN+rVV10": -0.1, "optB88-vdW": -0.07, "RPBE": -0.3}, {"member": "ScSi(010)", "rev-vdW-DF2": 0.76, "r²SCAN+rVV10": 0.7, "optB88-vdW": 0.74, "RPBE": 0.61}], "agreement": {"margin": 0.05, "all methods but RPBE": {"on_each_member's_sign": {"agree": 2, "disagree": 0}, "on_each_pair's_order": {"agree": 1, "disagree": 0}}, "all methods": {"on_each_member's_sign": {"agree": 2, "disagree": 0}, "on_each_pair's_order": {"agree": 1, "disagree": 0}}, "r²SCAN+rVV10 against rev-vdW-DF2": {"on_each_member's_sign": {"agree": 2, "disagree": 0}, "on_each_pair's_order": {"agree": 1, "disagree": 0}, "mean_difference": -0.03, "mean_absolute_difference_as_percent_of_the_mean_size": 7.0, "mean_absolute_difference_in_changes_between_members_as_percent_of_their_mean_size": 7.0}, "optB88-vdW against rev-vdW-DF2": {"on_each_member's_sign": {"agree": 2, "disagree": 0}, "on_each_pair's_order": {"agree": 1, "disagree": 0}, "mean_difference": 0.005, "mean_absolute_difference_as_percent_of_the_mean_size": 5.8, "mean_absolute_difference_in_changes_between_members_as_percent_of_their_mean_size": 5.8}, "RPBE against rev-vdW-DF2": {"on_each_member's_sign": {"agree": 2, "disagree": 0}, "on_each_pair's_order": {"agree": 1, "disagree": 0}, "mean_difference": -0.175, "mean_absolute_difference_as_percent_of_the_mean_size": 40.7, "mean_absolute_difference_in_changes_between_members_as_percent_of_their_mean_size": 5.8}}}, {"quantity": "the barrier, as the rise from the reactants to the highest of them, the top and the products, in eV", "methods_and_checks": ["Plane-wave PAW DFT. rev-vdW-DF2 made the structures and vibrations, from starts that learned potentials proposed, and r²SCAN+rVV10, optB88-vdW and RPBE are single points on those structures. optB88-vdW is close kin to rev-vdW-DF2, so their agreement shows little, and RPBE has no dispersion, so it binds large fragments too weakly. A star marks what is adsorbed. Each fragment is alone in its cell on a clean face, where a film that grows is crowded and rough. Energies are electronic, with no zero-point energy unless they say so. Against 15 barriers of small molecules on Ru, Rh, Ir and NiAl, derived from measurements (three are those of functionals that match molecular beams, one of them RPBE), the mean absolute error was 0.41 eV (46% of the mean size) in rev-vdW-DF2, 0.50 (55%) in r²SCAN+rVV10, 0.35 (39%) in optB88-vdW and 0.16 (18%) in RPBE. On average rev-vdW-DF2 put the 7 from the gas 0.56 eV (77%) too low, the 5 splittings on the surface 0.29 eV (31%) too low and the 3 recombinations 0.28 eV (22%) too high. In rev-vdW-DF2, 29 differences between them of over 0.2 eV (0.87 on average) were 58% off, and 86% had the right sign. So rev-vdW-DF2 missed our pass mark (0.2 eV and 25%, with differences under 50% off and 85% right in sign). RPBE met it. Trends between faces are barely tested. No measured case had a halogen, a precursor or a large ligand, or was on Mo or a silicide. In all 26 whole reactions that were checked against tabulated enthalpies (of metal halides, carbonyls and RuO₄), all four methods put the way from the gaseous precursor to the film too far uphill, by a mean 1.6 to 1.9 eV a molecule (47% to 57% of the mean size). Their spread doesn't show this error, and how it's shared among the steps is unknown."], "members": [{"member": "Al₃Sc(111)", "rev-vdW-DF2": 0.54, "r²SCAN+rVV10": 0.64, "optB88-vdW": 0.54, "RPBE": 0.35}, {"member": "ScSi(010)", "note": "The reactants are still whole on both sides of this saddle, so it only changes how they're bound. ", "r²SCAN+rVV10": 1.4, "optB88-vdW": 1.39, "RPBE": 1.29}]}]}